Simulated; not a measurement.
{"step": "CO* → C* + O*", "face": "Pt(111)", "about": "Part of a network of reactions for the thermal atomic layer deposition of Pt on itself. The slab was cut from the crystal at rev-vdW-DF2's lattice (a = 3.954 Å), and is 6.8 Å thick, with its lowest 50% of atoms held. In rev-vdW-DF2's tests of this slab with Cl, CO and an adatom, a finer k-mesh than the energies' moved an energy of adsorption by up to 0.02 eV (1.5%), a wider cell (where the site was the same) by 0.03 eV (1.7%), and more held layers by 0.04 eV (2.7%), where the percentages are of those energies' mean size.", "method": "Plane-wave PAW DFT in our DFT code. rev-vdW-DF2 made the structures and vibrations, from starts that learned potentials proposed, and r²SCAN+rVV10, optB88-vdW and RPBE are single points on those structures. optB88-vdW is close kin to rev-vdW-DF2, so their agreement shows little, and RPBE has no dispersion, so it binds large fragments too weakly. A star marks what is adsorbed. Each fragment is alone in its cell on a clean face, where a film that grows is crowded and rough. Energies are electronic, with no zero-point energy unless they say so. The slab is Pt76, with its lowest 38 atoms held, in a cell of 1.29 nm² by 22.5 Å, with a dipole correction. Its k-mesh is 2×2 shifted for structures and 3×3 shifted for energies, which are extrapolated from a Gaussian smearing of 0.2 eV. Each energy had a search for lower electronic states. rev-vdW-DF2's also tested for a magnet, and the other methods have spin only where it found one. Wavenumbers are with the slab held still, so by the reduced mass the stretch of a bond to one of its atoms is too low, by up to about half where that atom is much the lighter. Reactants and products are each at their lowest found, and apart, from runs that aren't among those timed here. Free molecules and solids were relaxed in rev-vdW-DF2 too, in cells and meshes of their own, and each method has one cutoff for them and the slab. Atoms count as bonded within 1.22 times the sum of their covalent radii plus 0.1 Å, and hollows of different stacking aren't told apart.", "search": "The learned potential PET-MAD began 18 scans and 40 guesses with the bonds half made, and refined the lowest, which it also tried at 24 other places. Another learned potential climbed from 32 copies of the lowest tops. DFT tried 3 of the lowest paths, and a lower one may exist. Moves between sites and conformers are taken to be faster than the step. One calculator jumped between all these structures, which is the likely cause of any warning on its trajectory's energy.", "known_errors": ["Against 15 barriers of small molecules on Ru, Rh, Ir and NiAl, derived from measurements (three are those of functionals that match molecular beams, one of them RPBE), the mean absolute error was 0.41 eV (46% of the mean size) in rev-vdW-DF2, 0.50 (55%) in r²SCAN+rVV10, 0.35 (39%) in optB88-vdW and 0.16 (18%) in RPBE. On average rev-vdW-DF2 put the 7 from the gas 0.56 eV (77%) too low, the 5 splittings on the surface 0.29 eV (31%) too low and the 3 recombinations 0.28 eV (22%) too high. In rev-vdW-DF2, 29 differences between them of over 0.2 eV (0.87 on average) were 58% off, and 86% had the right sign. So rev-vdW-DF2 missed our pass mark (0.2 eV and 25%, with differences under 50% off and 85% right in sign). RPBE met it. Trends between faces are barely tested. No measured case had a halogen, a precursor or a large ligand, or was on Mo or a silicide.", "A random 162 steps were searched again on PET-MAD alone, about three times as hard and from another seed. In rev-vdW-DF2 its top was over 0.1 eV lower (about 14% of a typical barrier) in 24, and that much higher in 11. Only 10 of the lower ones were converged saddles that lead to the products, and those were at most 0.5 eV lower.", "As a test of the program alone, VASP made r²SCAN+rVV10 single points on the same structures for 1099 steps of smaller fragments without spin. Its barriers differed from our DFT code's by a mean 0.004 eV (0.6% of their mean size), and by at most 0.03."], "outcome": "The top is a saddle that was converged on DFT's forces, with a negative curvature along its mode. DFT relaxations from its two sides gave the structures before and after it. Those could stop at 0.05 eV/Å, so either may be a shelf and no true minimum.", "top_above_the_reactants_eV": {"rev-vdW-DF2": 3.55, "r²SCAN+rVV10": 3.54, "optB88-vdW": 3.63, "RPBE": 3.86, "range": "0.32 eV, 9% of their mean size (0.09 eV without RPBE)"}, "top_above_the_free_molecule_eV": {"rev-vdW-DF2": 1.63, "r²SCAN+rVV10": 1.39, "optB88-vdW": 1.81, "RPBE": 2.45, "range": "1.06 eV, 58% of their mean size (0.42 eV without RPBE)", "signs": "agree"}, "reaction_energy_eV": {"rev-vdW-DF2": 1.74, "r²SCAN+rVV10": 1.47, "optB88-vdW": 1.81, "RPBE": 2.13, "range": "0.66 eV, 37% of their mean size (0.34 eV without RPBE)", "signs": "agree"}, "rates": {"about": "By transition-state theory, at kT/h over the highest in free energy of the top and the two sides, with no tunnelling, diffusion or count of equivalent paths. Where two fragments meet, a constant is per site, and is to be multiplied by both coverages. The adsorbate's atoms vibrate harmonically on a rigid slab, with imaginary modes and those under 50 cm⁻¹ raised to that, which understates the entropy of what is loosely bound.", "°C": [200, 300, 400], "forward": {"rev-vdW-DF2_zero_point_change_to_the_top_eV": -0.05, "rev-vdW-DF2_prefactor_over_the_top_at_300_°C_per_s": "2.0e+12", "log10_rate_constant_per_s": {"rev-vdW-DF2": [-25.0, -18.5, -13.9], "r²SCAN+rVV10": [-24.9, -18.4, -13.8], "optB88-vdW": [-25.8, -19.1, -14.5], "RPBE": [-28.3, -21.2, -16.2], "range": [3.4, 2.8, 2.4], "range_without_RPBE": [0.9, 0.7, 0.7]}}, "backward": {"rev-vdW-DF2_zero_point_change_to_the_top_eV": -0.04, "rev-vdW-DF2_prefactor_over_the_top_at_300_°C_per_s": "1.1e+13", "log10_rate_constant_per_s": {"rev-vdW-DF2": [-5.8, -2.5, -0.1], "r²SCAN+rVV10": [-8.6, -4.8, -2.1], "optB88-vdW": [-5.9, -2.5, -0.2], "RPBE": [-4.9, -1.7, 0.5], "range": [3.7, 3.1, 2.6], "range_without_RPBE": [2.8, 2.3, 2.0]}}, "from_the_gas": {"about": "Of an ideal gas that is trapped at every collision, and then either leaves or takes this step, on 15 sites a nm².", "collisions_per_site_and_s_at_10_Pa": [15000.0, 14000.0, 13000.0], "log10_chance_per_collision": {"rev-vdW-DF2": [-21.3, -18.2, -16.0], "r²SCAN+rVV10": [-18.8, -16.2, -14.3], "optB88-vdW": [-23.2, -19.8, -17.4], "RPBE": [-30.0, -25.4, -22.2], "range": [11.2, 9.2, 7.9], "range_without_RPBE": [4.4, 3.6, 3.1]}}}, "in_rev-vdW-DF2": {"apart": {"CO*": "C to 3 Pt", "C*": "C to 3 Pt", "O*": "O to 3 Pt"}, "along_the_path": {"before": {"eV_against_the_top_on_the_structures_mesh": -3.56, "parting_C1–O2_Å": 1.19, "bonded": "C to 3 Pt"}, "top": {"eV_against_the_top_on_the_structures_mesh": 0.0, "parting_C1–O2_Å": 1.9, "bonded": "C to 3 Pt; O to 2 Pt"}, "after": {"eV_against_the_top_on_the_structures_mesh": -1.52, "parting_C1–O2_Å": 3.1, "bonded": "C to 3 Pt; O to 3 Pt"}}, "at_the_top": {"bonds_to_the_slab_Å": {"C1–Pt(s)": [1.9, 1.96, 1.97], "O2–Pt(s)": [2.06, 2.09]}, "bader_charge_e": -0.72, "bader_charges_e": {"C1": -0.12, "O2": -0.6}, "work_function_eV": {"clean": 5.95, "with_it": 6.03}, "d_band_centre_of_the_bonded_atoms_when_clean_eV": -2.18, "largest_move_of_a_slab_atom_Å": 0.26, "wavenumbers_cm-1": "392i 276 338 428 480 663", "structure_Å": "C1 0.00 0.00 0.78; O2 -1.54 -0.79 1.57; Pt(s) -0.48 -1.77 0.06; Pt(s) -0.81 1.52 -0.01; Pt(s) 1.86 0.16 0.19; Pt(s) -2.96 -0.29 0.17"}}, "notes": ["No barrier was sought between the gas and its adsorbed state."], "run_times": ["a search for a fragment's poses with the learned potential PET-MAD (78 atoms): 183 s on 16 vCPUs (Intel Xeon).", "a search for a step's saddles with the learned potential PET-MAD (78 atoms): 922 s on 16 vCPUs (Intel Xeon).", "rev-vdW-DF2 search for a saddle and its ends in our DFT code, with the learned potential PET-MAD choosing the steps, 2 runs (78 atoms): 1,069 to 1,257 s each on 16 vCPUs (Intel Xeon).", "rev-vdW-DF2 relaxation of a slab in our DFT code (76 atoms): 85 s on 16 vCPUs (Intel Xeon).", "rev-vdW-DF2 single point on a slab in our DFT code, with a search for lower electronic states, 3 runs (76 to 78 atoms): 46 to 482 s each on 16 vCPUs (AMD EPYC, Intel Xeon).", "r²SCAN+rVV10 single point on a slab in our DFT code, with a search for lower electronic states, 2 runs (76 to 78 atoms): 208 to 274 s each on 16 vCPUs (AMD EPYC).", "optB88-vdW single point on a slab in our DFT code, with a search for lower electronic states, 2 runs (76 to 78 atoms): 71 to 79 s each on 16 vCPUs (AMD EPYC).", "RPBE single point on a slab in our DFT code, with a search for lower electronic states, 2 runs (76 to 78 atoms): 78 to 99 s each on 16 vCPUs (AMD EPYC, Intel Xeon).", "searches for saddles and their ends with a learned potential, and not DFT (78 atoms): 8 s on one shared H100.", "rev-vdW-DF2 force constants of an adsorbate by finite differences in our DFT code (78 atoms): 443 s on 16 vCPUs (Intel Xeon)."]}